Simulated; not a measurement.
{"material": "amorphous Ga₀.₈Tm₀.₂O₁.₅ on GaN", "family": "amorphous insulators on GaN and silicon carbide", "design": {"channel": "GaN", "host": "Ga", "guest": "Tm", "share": 0.2, "nitrogen": 0}, "what": "one cell of amorphous Ga₀.₈Tm₀.₂O₁.₅", "formula": "Ga37Tm9O69", "method": "Quenched from the melt with the learned potential PET-MAD, which also gave the vibrations, and relaxed with its cell in r²SCAN (our DFT code). The gap with vibrations is from one snapshot, so its difference from the gap at rest is noisy. A gap is at Γ. It passes over one filled level for every 20 anions, and up to as many empty ones that are spread over fewer than ten atoms. The optical permittivity is from r²SCAN in VASP.", "check_against_measurements": {"summary": "Barriers for holes were compared with 18 photoemission values from three groups, mostly of simple oxides on GaN. A change of insulator within one group's values was 0.63 eV off, against 1.03 eV for predicting no change, but among the metal oxides alone it was hardly better than predicting no change. Barriers for electrons failed the same check (1.6 eV off, no better than no change), and oxynitrides, the interface's own dipole and the other properties are unchecked.", "properties": {"barrier for holes": {"bar": "missed, with an error in a change of 0.63 eV, where 0.5 was allowed and predicting no change gives 1.03", "least_change_taken_as_resolved": "0.65 eV"}}, "failed": {"barrier for electrons": "an error in a change of 1.63 eV, against a bar of 0.50 and 1.60 for predicting no change"}}, "known_limit": "Against 12 measured cases on GaN and SiC, ten of this method's conduction edges were within about 0.8 eV, as often high as low. MgO's was about 3 eV too low, and that of an oxide of Al and Ti 1.5 eV too high. So a change in the barrier for electrons between insulators was no better than predicting none. Where our DFT code holds a lanthanide's 4f shell in the core, it uses pslibrary's PAW files with an added f projector. That projector was set by agreement with VASP, so a repeat in VASP isn't wholly independent.", "caveats": ["The learned potential treated Tm as Lu. DFT has Tm with its 4f shell in the core, so the edges leave out any 4f levels.", "By our own rule, a cell is partly crystallised if its cations' strongest Bragg peak is over half a perfect crystal's. Glassy ones have 0.15 to 0.4 of it, and some lie between.", "The hybrid's gaps of these glasses can miss those of real films by about 2 eV either way. Silica's is 9.9 eV against a measured 8.9 (Afanas'ev and Stesmans, 2000), and MgO's barriers on GaN are 2.3 eV for holes and 0.1 for electrons, against a measured 1.2 and 2.8 (Supardan and colleagues, 2019)."], "quench_ps": 14.4, "partly_crystallised": false, "density_g_cm3": 5.82, "optical_permittivity_zz": 3.463, "gap_ev": {"r2scan": 2.785, "hse06": 3.895, "dielectric_dependent_pbe0": 5.012, "dielectric_dependent_pbe0_with_vibrations": 4.854}, "cations": {"Ga": {"anions_around": 4.324, "median_bond_angstrom": 1.865}, "Tm": {"anions_around": 6.556, "median_bond_angstrom": 2.264}}, "largest_force_left_ev_angstrom": 0.034, "structure_from_learned_potential": {"lattice_angstrom": [[11.415, 0.0, 0.0], [0.0, 11.415, 0.0], [0.0, 0.0, 11.415]], "sites_fractional": [["O", 0.6275, 0.2586, 0.2429], ["O", 0.3128, 0.8622, 0.003], ["O", 0.4649, 0.375, 0.4072], ["O", 0.861, 0.2813, 0.3497], ["Ga", 0.5101, 0.5993, 0.1299], ["O", 0.299, 0.985, 0.6943], ["O", 0.3656, 0.6796, 0.8144], ["Ga", 0.1951, 0.9111, 0.3549], ["Ga", 0.6741, 0.4944, 0.7269], ["Ga", 0.0651, 0.4999, 0.3635], ["O", 0.8935, 0.7537, 0.7246], ["Ga", 0.3515, 0.9232, 0.5542], ["Ga", 0.1605, 0.0639, 0.7144], ["O", 0.3408, 0.7631, 0.5464], ["Ga", 0.9259, 0.08, 0.6445], ["O", 0.7025, 0.4591, 0.3807], ["Ga", 0.6668, 0.2432, 0.6155], ["Ga", 0.5573, 0.709, 0.3414], ["Ga", 0.0666, 0.7979, 0.1524], ["Ga", 0.4592, 0.3153, 0.235], ["O", 0.2084, 0.2959, 0.7981], ["O", 0.8937, 0.0741, 0.4882], ["O", 0.7464, 0.8822, 0.1203], ["O", 0.231, 0.0747, 0.0964], ["Ga", 0.7756, 0.863, 0.7637], ["Ga", 0.9588, 0.7489, 0.3799], ["O", 0.1586, 0.3368, 0.0318], ["O", 0.0673, 0.9315, 0.2636], ["O", 0.3247, 0.9071, 0.257], ["O", 0.7749, 0.0016, 0.675], ["O", 0.0752, 0.1857, 0.2478], ["Ga", 0.1788, 0.9308, 0.948], ["O", 0.033, 0.3804, 0.472], ["Tm", 0.152, 0.3474, 0.6262], ["Tm", 0.2834, 0.2092, 0.9547], ["O", 0.0612, 0.4661, 0.2117], ["Ga", 0.437, 0.8025, 0.9201], ["Ga", 0.8268, 0.485, 0.9835], ["O", 0.6848, 0.7869, 0.6524], ["O", 0.6972, 0.1216, 0.9895], ["O", 0.495, 0.7516, 0.0604], ["O", 0.5138, 0.0099, 0.1363], ["O", 0.168, 0.5436, 0.9145], ["O", 0.929, 0.113, 0.0866], ["Ga", 0.6925, 0.4081, 0.226], ["Tm", 0.4778, 0.0482, 0.7356], ["O", 0.4279, 0.2274, 0.0956], ["O", 0.626, 0.1708, 0.752], ["O", 0.3153, 0.4062, 0.2453], ["O", 0.8104, 0.641, 0.0004], ["Tm", 0.9839, 0.3089, 0.1328], ["Ga", 0.5399, 0.1315, 0.0249], ["Ga", 0.437, 0.5311, 0.8688], ["Tm", 0.2241, 0.5005, 0.1122], ["O", 0.9316, 0.7353, 0.2185], ["Tm", 0.8533, 0.4303, 0.4852], ["O", 0.5194, 0.8706, 0.8059], ["O", 0.5098, 0.9348, 0.5759], ["O", 0.2085, 0.5532, 0.4196], ["O", 0.4123, 0.1949, 0.6101], ["Ga", 0.7285, 0.1879, 0.3454], ["Ga", 0.57, 0.4759, 0.4686], ["O", 0.5822, 0.3941, 0.6201], ["Ga", 0.2045, 0.6615, 0.8181], ["O", 0.4364, 0.1033, 0.9048], ["O", 0.318, 0.4445, 0.5927], ["O", 0.5512, 0.6346, 0.4867], ["O", 0.659, 0.6562, 0.2175], ["O", 0.8057, 0.9522, 0.8909], ["O", 0.0802, 0.1685, 0.6183], ["O", 0.4225, 0.6697, 0.2566], ["O", 0.5634, 0.5939, 0.7798], ["O", 0.4069, 0.1598, 0.3147], ["Ga", 0.3457, 0.1693, 0.4607], ["Ga", 0.816, 0.0099, 0.0453], ["Ga", 0.7508, 0.1023, 0.8302], ["Ga", 0.1043, 0.3976, 0.8802], ["O", 0.7716, 0.5516, 0.6104], ["O", 0.5978, 0.861, 0.3556], ["Ga", 0.0433, 0.8063, 0.7181], ["Ga", 0.3639, 0.0622, 0.1922], ["O", 0.9495, 0.3786, 0.9455], ["Ga", 0.4195, 0.3486, 0.6713], ["O", 0.2581, 0.0178, 0.4611], ["Ga", 0.0717, 0.0559, 0.1499], ["O", 0.2266, 0.2757, 0.4532], ["O", 0.0155, 0.4188, 0.7323], ["O", 0.7393, 0.0341, 0.3045], ["Ga", 0.7834, 0.7206, 0.1349], ["Tm", 0.714, 0.9647, 0.4878], ["O", 0.8095, 0.3161, 0.6266], ["Ga", 0.8857, 0.3356, 0.7784], ["O", 0.4332, 0.3787, 0.8266], ["O", 0.951, 0.5949, 0.4301], ["Tm", 0.0217, 0.1957, 0.4196], ["O", 0.5502, 0.4495, 0.1671], ["O", 0.1954, 0.7028, 0.153], ["O", 0.0491, 0.9133, 0.0436], ["O", 0.1166, 0.7855, 0.4296], ["Ga", 0.2073, 0.6795, 0.5193], ["O", 0.1341, 0.8031, 0.8509], ["O", 0.841, 0.8058, 0.4707], ["O", 0.6528, 0.1536, 0.4876], ["Ga", 0.8091, 0.7026, 0.59], ["Ga", 0.3069, 0.418, 0.4113], ["Ga", 0.6329, 0.9451, 0.2233], ["O", 0.0368, 0.9588, 0.6791], ["O", 0.1691, 0.0715, 0.8739], ["O", 0.3946, 0.5438, 0.0219], ["Tm", 0.5043, 0.7406, 0.6593], ["O", 0.1335, 0.6756, 0.6646], ["O", 0.8919, 0.1712, 0.7875], ["O", 0.8151, 0.4113, 0.1271], ["O", 0.7572, 0.4241, 0.8432], ["Ga", 0.3452, 0.7809, 0.1526]]}, "structure_after_r2scan": {"lattice_angstrom": [[11.443, -0.215, 0.021], [-0.215, 11.355, -0.043], [0.021, -0.043, 11.432]], "sites_fractional": [["O", 0.6256, 0.2593, 0.2426], ["O", 0.3149, 0.8597, 0.0022], ["O", 0.4648, 0.3751, 0.4071], ["O", 0.864, 0.2814, 0.3461], ["Ga", 0.5085, 0.5989, 0.1293], ["O", 0.2989, 0.9795, 0.6915], ["O", 0.3663, 0.6775, 0.8144], ["Ga", 0.1972, 0.9103, 0.3531], ["Ga", 0.6743, 0.4956, 0.7282], ["Ga", 0.0684, 0.4992, 0.3662], ["O", 0.8892, 0.7528, 0.724], ["Ga", 0.3559, 0.9232, 0.5509], ["Ga", 0.1637, 0.0597, 0.7115], ["O", 0.342, 0.7622, 0.544], ["Ga", 0.929, 0.0795, 0.6467], ["O", 0.7044, 0.4601, 0.38], ["Ga", 0.6678, 0.2425, 0.6153], ["Ga", 0.5531, 0.7072, 0.342], ["Ga", 0.0665, 0.7967, 0.1507], ["Ga", 0.4565, 0.3161, 0.236], ["O", 0.2086, 0.3034, 0.8002], ["O", 0.8936, 0.0731, 0.4911], ["O", 0.7427, 0.8813, 0.1206], ["O", 0.2306, 0.0715, 0.0921], ["Ga", 0.7738, 0.8616, 0.7623], ["Ga", 0.9585, 0.7487, 0.3783], ["O", 0.1558, 0.3367, 0.0328], ["O", 0.0694, 0.9304, 0.2639], ["O", 0.3251, 0.9084, 0.2545], ["O", 0.7748, 0.0019, 0.6768], ["O", 0.0749, 0.1854, 0.2457], ["Ga", 0.1853, 0.9364, 0.9528], ["O", 0.0335, 0.3807, 0.4755], ["Tm", 0.1537, 0.3501, 0.6282], ["Tm", 0.2858, 0.2157, 0.9522], ["O", 0.0615, 0.4638, 0.2151], ["Ga", 0.4398, 0.8037, 0.9209], ["Ga", 0.8274, 0.4852, 0.984], ["O", 0.683, 0.7865, 0.6479], ["O", 0.6977, 0.1212, 0.9876], ["O", 0.4949, 0.7521, 0.0603], ["O", 0.5144, 0.0113, 0.1365], ["O", 0.1662, 0.5478, 0.9201], ["O", 0.9291, 0.1106, 0.0859], ["Ga", 0.6901, 0.4115, 0.2247], ["Tm", 0.4772, 0.0472, 0.7371], ["O", 0.4278, 0.225, 0.0966], ["O", 0.6286, 0.1703, 0.752], ["O", 0.3153, 0.4073, 0.2468], ["O", 0.8075, 0.6407, 0.002], ["Tm", 0.9784, 0.3066, 0.1341], ["Ga", 0.5411, 0.1325, 0.0247], ["Ga", 0.436, 0.5301, 0.8677], ["Tm", 0.2231, 0.5016, 0.1148], ["O", 0.9291, 0.7348, 0.2175], ["Tm", 0.8544, 0.4298, 0.4838], ["O", 0.5219, 0.8717, 0.8052], ["O", 0.513, 0.9346, 0.5771], ["O", 0.2115, 0.5525, 0.4246], ["O", 0.4109, 0.1932, 0.6102], ["Ga", 0.7265, 0.1901, 0.342], ["Ga", 0.5743, 0.4746, 0.4707], ["O", 0.584, 0.3913, 0.6205], ["Ga", 0.2042, 0.665, 0.8212], ["O", 0.4361, 0.1041, 0.9058], ["O", 0.3249, 0.4449, 0.5955], ["O", 0.5494, 0.6326, 0.4862], ["O", 0.6555, 0.6565, 0.2184], ["O", 0.8022, 0.9505, 0.8909], ["O", 0.0848, 0.1664, 0.6191], ["O", 0.419, 0.668, 0.2541], ["O", 0.5633, 0.5931, 0.7781], ["O", 0.4016, 0.1626, 0.3133], ["Ga", 0.3435, 0.1714, 0.4605], ["Ga", 0.8117, 0.0096, 0.0432], ["Ga", 0.7515, 0.1004, 0.8279], ["Ga", 0.103, 0.3989, 0.883], ["O", 0.7678, 0.5511, 0.6068], ["O", 0.594, 0.8612, 0.3556], ["Ga", 0.0414, 0.804, 0.7243], ["Ga", 0.3646, 0.0647, 0.1878], ["O", 0.9469, 0.379, 0.9475], ["Ga", 0.4216, 0.3469, 0.6721], ["O", 0.2621, 0.0161, 0.4609], ["Ga", 0.0705, 0.0546, 0.149], ["O", 0.2263, 0.2762, 0.455], ["O", 0.0183, 0.4215, 0.7349], ["O", 0.7384, 0.0356, 0.3032], ["Ga", 0.7814, 0.7217, 0.1357], ["Tm", 0.7134, 0.9649, 0.4875], ["O", 0.8118, 0.3167, 0.6272], ["Ga", 0.8854, 0.338, 0.7787], ["O", 0.435, 0.375, 0.8281], ["O", 0.9548, 0.5943, 0.429], ["Tm", 0.022, 0.1955, 0.418], ["O", 0.5488, 0.4495, 0.1666], ["O", 0.1931, 0.7026, 0.1541], ["O", 0.0508, 0.912, 0.043], ["O", 0.1172, 0.7849, 0.4296], ["Ga", 0.2038, 0.6817, 0.5214], ["O", 0.1359, 0.8058, 0.8531], ["O", 0.8396, 0.8044, 0.4662], ["O", 0.6539, 0.154, 0.486], ["Ga", 0.8057, 0.7039, 0.5867], ["Ga", 0.3095, 0.4201, 0.4124], ["Ga", 0.6301, 0.9444, 0.2225], ["O", 0.0343, 0.9564, 0.6821], ["O", 0.1763, 0.0729, 0.8703], ["O", 0.3946, 0.5391, 0.0211], ["Tm", 0.502, 0.7386, 0.6575], ["O", 0.1324, 0.6767, 0.6674], ["O", 0.8937, 0.1732, 0.788], ["O", 0.8135, 0.4119, 0.1271], ["O", 0.7585, 0.4269, 0.8415], ["Ga", 0.3458, 0.7811, 0.1521]]}, "run_times": ["r²SCAN and HSE06 on the channel's crystal in our DFT code (4 atoms): 11 s on 16 vCPUs (Intel Xeon).", "melt, quench and vibrations of the glass with PET-MAD, 6 runs (115 atoms): 1,318 to 2,578 s each on 4 vCPUs (AMD EPYC, Intel Xeon).", "r²SCAN relaxation of the glass in our DFT code, 6 runs (115 atoms): 216 to 492 s each on 16 vCPUs (Intel Xeon).", "levels of the glass in our DFT code, once with HSE06 and twice with dielectric-dependent PBE0, 6 runs (115 atoms): 475 to 921 s each on 16 vCPUs (Intel Xeon).", "melt and quench of the insulator on the channel with PET-MAD, 10 runs (302 atoms): 955 to 1,987 s each on 16 vCPUs (AMD EPYC, Intel Xeon).", "r²SCAN relaxation of the stack in our DFT code, 10 runs (392 atoms): 526 to 2,134 s each on 16 vCPUs (Intel Xeon)."]}